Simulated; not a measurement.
{"formula": "SrCu2", "space_group": "P6/mmm", "property": "electric field gradients and quadrupole couplings", "method": {"name": "r²SCAN", "program": "our DFT code", "known_error": "In our tests on 74 crystals, 83 quadrupole couplings of various elements lay typically 10% from the measured ones, and within 25% four times in five, though small ones can be far off."}, "notes": ["The gradients are for atoms at rest. Vzz is the tensor's principal value of largest size. A coupling is the size of eQVzz/h, for the isotope's tabulated quadrupole moment Q (Stone, IAEA, INDC(NDS)-0833, 2021)."], "caution": "Some of these results are doubtful; see the notes after them.", "values": {"sites": {"Sr": {"Vzz_1e21_V_per_m2": -3.3, "asymmetry": 0.0, "isotope": "87Sr", "quadrupole_coupling_size_MHz": 24.4, "highest_NQR_line_MHz": 4.06}, "Cu": {"Vzz_1e21_V_per_m2": 4.19, "asymmetry": 0.0, "Vzz_axis": "along c", "isotope": "63Cu", "quadrupole_coupling_size_MHz": 22.3, "highest_NQR_line_MHz": 11.2}}}, "structure": {"cell": {"a": 4.233, "c": 4.256}, "sites": [["Sr", "1a", 0, 0, 0], ["Cu", "2d", "1/3", "2/3", 0.5]], "relaxed_in": "r²SCAN", "starting_structure": "a calculated one, made by putting other elements into a structure from the Materials Project or the Crystallography Open Database and relaxing it with the learned potential PET-OMat"}, "ground_state": {"method": "r²SCAN", "program": "our DFT code", "energy_above_hull_meV_per_atom": 35, "magnetic_order": "none"}, "notes_on_the_results": {"notes": ["By Löwdin's projections, Cu's d orbitals hold 9.80 electrons, and dxy + dx²−y² − (dxz + dyz)/2 − dz² is −0.01, with z along the axis of Vzz. These counts move charge from anions to cations, so they compare only between sites with like neighbours, and to about 0.03 electron. A positive imbalance makes Vzz more positive, but uneven p orbitals, which aren't counted, often outweigh it.", "At Sr, a coarser mesh of k-points may change the gradient by up to a quarter, or by 0.04 × 10²¹ V/m² where it is small.", "The remaining notes are on the crystal's structure and ground state.", "Only estimates put some other structures of this formula higher, so one may still be lower. They rest partly on a stored DFT result in VASP's r²SCAN, shifted by a fit to the scale of our DFT code's r²SCAN, and partly on structures that a learned potential relaxed, and DFT didn't."]}, "run_times": {"this_property": ["Our DFT code, r²SCAN single point with electric field gradients (3 atoms, 26×26×26 k-mesh): 10 s on 16 vCPUs (AMD EPYC).", "Our DFT code, r²SCAN single point with electric field gradients (3 atoms, 19×19×19 k-mesh): 20 s on 4 vCPUs (Intel Xeon).", "Our DFT code, r²SCAN single point (3 atoms, 16×16×16 k-mesh): 20 s on 4 vCPUs (Intel Xeon).", "Together these used 5.3 vCPU-minutes."]}}